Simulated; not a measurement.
{"formula": "HfTi2C3", "space_group": "P-3m1", "property": "Bader charges", "method": {"name": "r²SCAN, with Bader's analysis of the density", "program": "our DFT code", "known_error": "In our tests on over 100 crystals, our DFT code's and VASP's mean charges of an element differed by 0.01 e in the median, and by about 0.3 e at most, in perchlorates, where our DFT code's match a calculation with all the electrons."}, "notes": ["Sites are numbered by element in the order of the structure's list, and are given only where an element's atoms differ by 0.05 e or more.", "A Bader charge is not an oxidation state: in a salt it's usually smaller, and in an alloy it also counts how the atoms share the space.", "Our own script averages the atoms' charges, and gives any maximum of the density on a bond between two like atoms of a non-metal or metalloid to those atoms.", "Electrons between the atoms, as in an electride, count as an atom's unless the density has a maximum there.", "The values leave out spin–orbit coupling."], "values": {"mean_charges_e": {"Hf": 2.01, "Ti": 1.81, "C": -1.87}, "charges_of_unlike_sites_e": {"C1": -1.81, "C2": -1.91}, "mean_basin_volumes_Å3": {"Hf": 10.7, "Ti": 8.0, "C": 13.0}}, "structure": {"cell": {"a": 3.144, "c": 7.669}, "sites": [["Hf", "1a", 0, 0, 0], ["Ti", "2d", "1/3", "2/3", 0.3393], ["C", "1b", 0, 0, 0.5], ["C", "2d", "1/3", "2/3", 0.8221]], "relaxed_in": "r²SCAN", "starting_structure": "a calculated one from the Open Quantum Materials Database"}, "ground_state": {"method": "r²SCAN", "program": "our DFT code", "energy_above_hull_meV_per_atom": 43, "magnetic_order": "none"}, "run_times": {"this_property": ["Our DFT code, r²SCAN single point with Bader charges (6 atoms, 1,701 k-points): 13 s on 4 vCPUs (AMD EPYC)."]}}